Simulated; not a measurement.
{"formula": "ZnTi2Se4", "space_group": "Fd-3m", "property": "magnetocrystalline anisotropy and orbital moments", "method": {"name": "r²SCAN with spin–orbit coupling, by second variation with a local stand-in for r²SCAN's exchange–correlation kernel in the spins' response", "program": "dft", "known_error": "We haven't tested its orbital moments against measurements."}, "notes": ["Orbital moments are means over a site's atoms, within atomic spheres, in second variation, and positive where parallel to the atom's spin.", "The finest k-mesh has 125 points, with 169 empty bands and a smearing of 0.1 eV.", "The remaining notes are on the crystal's structure and ground state.", "Without a U, r²SCAN can turn an insulating sulfide or selenide with moments into a metal, as r²SCAN did GaV₄S₈ in our tests, though most such metals had no gap in HSE06 either.", "r²SCAN can give a metal moments that are too large, or that the real one lacks, and can choose the wrong order."], "caution": "The crystal's structure or ground state is in some doubt; see the notes after the results.", "values": {"anisotropy_constant_MJ_per_m3": null, "spin_magnetisation_T": 0.15, "orbital_moments_μB": {"spins along a": {"Ti": -0.015}}}, "structure": {"origin_choice": 2, "cell": {"a": 10.707}, "sites": [["Zn", "8a", 0.125, 0.125, 0.125], ["Ti", "16d", 0.5, 0.5, 0.5], ["Se", "32e", 0.256, 0.256, 0.256]], "relaxed_in": "r²SCAN", "starting_structure": "a calculated one from the Alexandria database"}, "ground_state": {"method": "r²SCAN", "program": "dft", "energy_above_hull_meV_per_atom": 31, "magnetic_order": "ferromagnetic"}, "notes_on_the_results": {"notes": ["Spin–orbit coupling is added to the collinear state by second variation. In r²SCAN the spin moments within atomic spheres are Ti 0.85, Se −0.04 μB.", "The crystal and its order are cubic, so to second order in the coupling no direction is favoured. The fourth-order constant that is left isn't calculated. In a metal it is usually some hundredths of a MJ/m³, but can be much more where an atom has a large orbital moment.", "The remaining notes are on the crystal's structure and ground state.", "The Ti ions lie on a symmetry axis and, by a rough count from the net moment, may have their d level partly filled, and no run started from a Jahn–Teller distortion that alternates from ion to ion. So r²SCAN could have missed a gap that needs such a distortion, or an order of the orbitals or charges."]}, "run_times": {"this_property": ["r²SCAN single point with force-theorem magnetic anisotropy (14 atoms, 5×5×5 k-mesh, spin-polarised): 1.7 min on 4 vCPUs (Intel Xeon)."]}}